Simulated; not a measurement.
{"formula": "Pd5AuTe", "space_group": "P4/mmm", "property": "orbital make-up of the electronic states", "method": {"name": "r²SCAN, with Löwdin's projections of the states", "program": "our DFT code", "known_error": "In our tests on 61 crystals, our DFT code and VASP agreed within 0.05 eV on a centre and 1 point on a share nine times in ten, but another choice of orbitals often changes a share by 10 to 60% of itself, and typically moves a centre by 0.1 eV, or by 0.3 for an early metal's d and 0.7 for a metal's p."}, "notes": ["Our DFT code projects the states on free atoms' orbitals, made orthogonal by Löwdin's method, and our own script averages over energy, so counts and shares are approximate.", "A shell's centre is the mean energy of the middle 80% of its filled states, over all its element's atoms, and its marks are the means around their 10% and 90% points. Its count includes its share of the bonds, so a formally empty shell has one too.", "Energies are from the Fermi level, and states are counted down to −12 eV, or −17 for Te 5s and Te 5p. A shell may have gaps between its marks, so its centre is a mean and needn't be a level. Weight in a distant band can pull a mark far out, and the centre too.", "Densities of states are of both spins, and are converged to about 5%, except beside narrow peaks and in dips. Those at the Fermi level are averaged over about 0.1 eV, so beside a steep edge they take in its tail.", "The rest of the states lies in shells that aren't named, such as most elements' outer s, or in no orbital, as between the atoms. Most metals' empty p shells aren't projected on, so their neighbours' counts and shares take in part of that weight.", "These states are calculated without spin–orbit coupling, which would split Au 5d and Te 5p."], "values": {"filled_shells": {"Pd 4d": {"electrons_per_atom": 9.3, "centre_eV": -2.54, "lower_mark_eV": -4.8, "upper_mark_eV": -0.8}, "Au 5d": {"electrons_per_atom": 9.7, "centre_eV": -3.77, "lower_mark_eV": -5.0, "upper_mark_eV": -1.1}, "Te 5s": {"electrons_per_atom": 1.7, "centre_eV": -12.82, "lower_mark_eV": -13.4, "upper_mark_eV": -6.0}, "Te 5p": {"electrons_per_atom": 3.9, "centre_eV": -5.15, "lower_mark_eV": -6.5, "upper_mark_eV": -1.2}}, "states_at_the_fermi_level_per_eV_per_atom": 0.46, "mean_states_per_eV_per_atom_in_ranges_from_the_fermi_level": {"−1.5 to 0 eV": 1.37, "−0.3 to 0 eV": 0.6, "0 to 0.3 eV": 0.42, "0 to 1.5 eV": 0.36}, "shares_at_the_fermi_level_percent": {"Pd 4d": 56, "Te 5p": 17, "Au 5d": 9, "Te 5s": 2, "the rest": 17}, "states_at_the_fermi_level_per_eV_per_atom_of_its_element": {"Pd 4d": 0.36, "Au 5d": 0.28, "Te 5s": 0.053, "Te 5p": 0.54}}, "structure": {"cell": {"a": 4.021, "c": 7.453}, "sites": [["Pd", "1a", 0, 0, 0], ["Pd", "4i", 0, 0.5, 0.2678], ["Au", "1c", 0.5, 0.5, 0], ["Te", "1b", 0, 0, 0.5]], "relaxed_in": "r²SCAN", "starting_structure": "a calculated one from the Alexandria database"}, "ground_state": {"method": "r²SCAN", "program": "our DFT code", "energy_above_hull_meV_per_atom": 3, "magnetic_order": "none"}, "notes_on_the_results": {"notes": ["Within 1.5 eV of the Fermi level the density of states, per eV and atom and averaged over about 0.1 eV, is highest (2.31) at −1.00 eV. Within 1.5 eV of the Fermi level it is lowest (0.29) at +0.80 eV."]}, "run_times": {"this_property": ["Our DFT code, r²SCAN single point with density of states (7 atoms, 405 k-points, 2,304-point k-mesh for the density of states): 40 s on 4 vCPUs (AMD EPYC)."]}}